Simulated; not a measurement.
{"formula": "CuAuTe", "space_group": "C2/m", "property": "plasma frequency and Fermi velocity", "method": {"name": "r²SCAN+rVV10", "program": "The DFT code and BoltzTraP2 26.3.1", "known_error": "In our tests on 28 metals, its plasma frequencies missed the measured ones by 13% in the median and were mostly too high, most of all in the magnets Fe and FeSn, at 1.7 and 2.6 times the measured."}, "notes": ["BoltzTraP2 interpolated the bands from 447 irreducible k-points. The sums over the Fermi surface are at 300 K, without spin–orbit coupling. The plasma frequency is Drude's, unscreened. All electrons are taken to have one mean free path λ, which isn't calculated. Correlations that make electrons heavier are left out."], "caution": "The crystal's structure or ground state is in some doubt; see the notes after the results.", "values": {"plasma_frequency_eV": 3.04, "rms_fermi_velocity_1e5_m_per_s": 6.57, "resistivity_times_mean_free_path_1e-16_ohm_m2": 36.1, "lowest_plasma_frequency_eV": 2.03, "highest_plasma_frequency_eV": 4.11, "resistivity_times_mean_free_path_along_best_axis_1e-16_ohm_m2": 21.1, "resistivity_times_mean_free_path_along_worst_axis_1e-16_ohm_m2": 77.2}, "structure": {"cell": {"a": 8.963, "b": 3.721, "c": 8.022, "beta": 106.08}, "sites": [["Cu", "4i", 0.1322, 0, 0.115], ["Au", "4i", 0.4343, 0, 0.1418], ["Te", "4i", 0.1974, 0, 0.6839]], "relaxed_in": "r²SCAN+rVV10", "starting_structure": "a calculated one from the Alexandria database"}, "ground_state": {"method": "r²SCAN+rVV10", "program": "dft", "energy_above_hull_meV_per_atom": 95, "magnetic_order": "none"}, "notes_on_the_results": {"notes": ["The plasma frequency is 4.11 eV along b, 2.60 at 6° from the normal to the bc plane and 2.03 at 6° from c, with a root mean square of 3.04. On their own k-mesh, these sums have 0.18 states per eV and atom at the Fermi level.", "The resistivity times λ is 21.1 × 10⁻¹⁶ Ω m² along b, 44.2 at 7° from a and 77.2 at 7° from the normal to the ab plane, with a harmonic mean of 36.1.", "The remaining notes are on the crystal's structure and ground state.", "Started from a learned potential's guess instead, DFT relaxes the crystal into another form, with space group C2/m and 20.78 Å³ per atom, which is 7 meV per atom lower, and which the energy above the hull doesn't count."]}, "run_times": {"this_property": ["r²SCAN+rVV10 single point with band energies, 3 runs (6 atoms, 384 k-points): from 9 s (bands at 320 k-points) to 15 s (bands at 165 k-points) on 16 vCPUs, summing to 38 s.", "BoltzTraP2, band interpolation and Boltzmann transport, 2 runs (6 atoms, 3 bands): 4 s (165 irreducible k-points) and 4 s (447 irreducible k-points) on 4 vCPUs (AMD EPYC).", "Together these used 11 vCPU-minutes."]}}